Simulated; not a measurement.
{"formula": "Pr5Ga3", "space_group": "P4/ncc", "property": "Bader charges", "method": {"name": "r²SCAN, with Bader's analysis of the density", "program": "our DFT code", "known_error": "In our tests on ten compounds of lanthanides with 4f in the core, our DFT code's charge on the lanthanide was 0.03 to 0.08 e higher than VASP's, and no other element's differed by more."}, "notes": ["Sites are numbered by element in the order of the structure's list, and are given only where an element's atoms differ by 0.05 e or more.", "A Bader charge is not an oxidation state: in a salt it's usually smaller, and in an alloy it also counts how the atoms share the space.", "Our own script averages the atoms' charges, and gives any maximum of the density on a bond between two like atoms of a non-metal or metalloid to those atoms.", "Electrons between the atoms, as in an electride, count as an atom's unless the density has a maximum there.", "The remaining notes are on the crystal's structure and ground state.", "Pr is calculated as trivalent, with its 4f electrons held in the core, so their moment and levels are left out. Its PAW file is pslibrary's, regenerated with an added f projector that was set by agreement with VASP."], "caution": "The crystal's structure or ground state is in some doubt; see the notes after the results.", "values": {"mean_charges_e": {"Pr": 1.03, "Ga": -1.72}, "charges_of_unlike_sites_e": {"Ga1": -1.99, "Ga2": -1.58}, "mean_basin_volumes_Å3": {"Pr": 27.0, "Ga": 32.4}}, "structure": {"origin_choice": 2, "cell": {"a": 7.963, "c": 14.64}, "sites": [["Pr", "4c", 0.25, 0.25, 0.2164], ["Pr", "16g", 0.0636, 0.5912, 0.1038], ["Ga", "4c", 0.25, 0.25, 0.0041], ["Ga", "8f", 0.1325, 0.8675, 0.25]], "relaxed_in": "r²SCAN", "starting_structure": "a measured one from the Crystallography Open Database"}, "ground_state": {"method": "r²SCAN", "program": "our DFT code", "energy_above_hull_meV_per_atom": 0, "magnetic_order_without_4f_moments": "ferromagnetic", "kind_of_order_is_decided_in_this_method": false}, "notes_on_the_results": {"notes": ["The remaining notes are on the crystal's structure and ground state.", "Learned potentials relaxed some other structures of this formula and put them higher, and DFT didn't calculate them, so one may still be lower.", "The magnetic order is undecided, since the lowest states are too close to rank with confidence. DFT often gives a metal weak moments, outside its 4f shells, that the real one lacks, so this one's may not be real. In the real crystal, ordered 4f spins can induce such weak moments, and set their order."]}, "run_times": {"this_property": ["Our DFT code, r²SCAN single point with Bader charges, 2 runs (32 atoms, 100 k-points, spin-polarised): 3.1 to 3.2 min each on 16 vCPUs (AMD EPYC)."]}}